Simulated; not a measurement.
{"formula": "LaIrAl4", "space_group": "Pmma", "property": "Bader charges", "method": {"name": "r²SCAN, with Bader's analysis of the density", "program": "our DFT code", "known_error": "In our tests on over 100 crystals, our DFT code's and VASP's mean charges of an element differed by 0.01 e in the median, and by about 0.3 e at most, in perchlorates, where our DFT code's match a calculation with all the electrons."}, "notes": ["Sites are numbered by element in the order of the structure's list, and are given only where an element's atoms differ by 0.05 e or more.", "A Bader charge is not an oxidation state: in a salt it's usually smaller, and in an alloy it also counts how the atoms share the space.", "Our own script averages the atoms' charges, and gives any maximum of the density on a bond between two like atoms of a non-metal or metalloid to those atoms.", "Electrons between the atoms, as in an electride, count as an atom's unless the density has a maximum there.", "The values leave out spin–orbit coupling."], "values": {"mean_charges_e": {"La": 1.29, "Ir": -5.16, "Al": 0.97}, "charges_of_unlike_sites_e": {"Al1": 1.64, "Al2": 0.68, "Al3": 0.78}, "mean_basin_volumes_Å3": {"La": 23.0, "Ir": 40.0, "Al": 13.1}}, "structure": {"cell": {"a": 7.788, "b": 4.169, "c": 7.109}, "sites": [["La", "2e", 0.25, 0, 0.3781], ["Ir", "2e", 0.25, 0, 0.8077], ["Al", "2a", 0, 0, 0], ["Al", "2f", 0.25, 0.5, 0.0419], ["Al", "4j", 0.0674, 0.5, 0.7037]], "relaxed_in": "r²SCAN", "starting_structure": "a calculated one from the Open Quantum Materials Database"}, "ground_state": {"method": "r²SCAN", "program": "our DFT code", "energy_above_hull_meV_per_atom": 44, "magnetic_order": "none"}, "run_times": {"this_property": ["Our DFT code, r²SCAN single point with Bader charges (12 atoms, 400 k-points): 16 s on 16 vCPUs (Intel Xeon)."]}}